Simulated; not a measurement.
{"formula": "YMn6Sn4Ge2", "space_group": "P6/mmm", "property": "electric field gradients and quadrupole couplings", "method": {"name": "r²SCAN", "program": "dft", "known_error": "In our tests on 74 crystals, none a known magnet or with a U, 83 quadrupole couplings lay typically 10% from the measured ones, but small ones can be far off, and in four salts with nearly degenerate d orbitals Fe's Mössbauer splittings were mostly 1.6 to 3 times too large."}, "notes": ["The gradients are for atoms at rest. Vzz is the tensor's principal value of largest size. A coupling is the size of eQVzz/h, for the isotope's tabulated quadrupole moment Q (Stone, IAEA, INDC(NDS)-0833, 2021). A site's number counts its element's sites in the structure's order.", "Spin–orbit coupling is left out, which can move the gradients at and beside Sn. In our tests it moved some heavy elements' by next to nothing, and Bi's in Bi₂Se₃ by over half.", "The remaining notes are on the crystal's structure and ground state.", "r²SCAN puts grey tin, the reference for Sn, about 0.1 eV per atom too far below white tin, the metal (against the real difference in Mehl et al., arXiv:2010.07168). So a metal's formation energy can be about 0.1 eV too high for each Sn atom, as our fit to measured intermetallics also finds, with a wide scatter. That changes its energy above the hull only where elemental Sn is a competing phase.", "r²SCAN can give a metal moments that are too large, or that the real one lacks, and can choose the wrong order.", "r²SCAN's large moments on Mn made several metals' volumes over 5% too large in our tests."], "caution": "Some of these results are doubtful; see the notes after them.", "values": {"sites": {"Y": {"Vzz_1e21_V_per_m2": -0.95, "asymmetry": 0.05}, "Mn": {"Vzz_1e21_V_per_m2": -3.68, "asymmetry": 0.66, "isotope": "55Mn", "quadrupole_coupling_size_MHz": 29.3, "highest_NQR_line_MHz": 8.21}, "Sn1": {"Vzz_1e21_V_per_m2": -18.2, "asymmetry": 0.15}, "Sn2": {"Vzz_1e21_V_per_m2": -5.03, "asymmetry": 0.22}, "Ge": {"Vzz_1e21_V_per_m2": -7.87, "asymmetry": 0.12, "isotope": "73Ge", "quadrupole_coupling_size_MHz": 37.3, "highest_NQR_line_MHz": 6.21}}}, "structure": {"cell": {"a": 5.525, "c": 8.8}, "sites": [["Y", "1a", 0, 0, 0], ["Mn", "6i", 0.5, 0, 0.2307], ["Sn", "2d", "1/3", "2/3", 0.5], ["Sn", "2e", 0, 0, 0.3377], ["Ge", "2c", "1/3", "2/3", 0]], "relaxed_in": "r²SCAN", "starting_structure": "a calculated one from the Materials Project"}, "ground_state": {"method": "r²SCAN", "program": "dft", "energy_above_hull_meV_per_atom": 11, "magnetic_order": "antiferromagnetic"}, "notes_on_the_results": {"notes": ["By Löwdin's projections, Mn's d orbitals hold 5.74 electrons, and dxy + dx²−y² − (dxz + dyz)/2 − dz² is −0.11, with z along the axis of Vzz. These counts move charge from anions to cations, so they compare only between sites with like neighbours, and to about 0.03 electron. A positive imbalance makes Vzz more positive, but uneven p orbitals, which aren't counted, often outweigh it.", "At Y, Sn1, Sn2 and Ge, a coarser mesh of k-points may change the gradient by up to a quarter, or by 0.04 × 10²¹ V/m² where it is small.", "The gradients are those of the magnetic state, whose order, uneven filling of the orbitals or slight distortion can give a site a gradient or an asymmetry that the structure's symmetry forbids. Where it makes a site's atoms differ, the largest is given. Vzz runs from −3.68 to −3.04 at Mn. An NQR line leaves out the hyperfine field of that order, which would split it.", "The remaining notes are on the crystal's structure and ground state.", "In its magnetic order, a distortion strains the crystal by up to 0.6% and shifts atoms by up to 0.05 Å, which is averaged out in the structure that is given."]}, "run_times": {"this_property": ["r²SCAN single point with electric field gradients, 2 runs (26 atoms, spin-polarised): 99 s (135 k-points) and 2.3 min (240 k-points) on 16 vCPUs (AMD EPYC).", "r²SCAN single point (26 atoms, 300 k-points, spin-polarised): 3.2 min on 16 vCPUs (AMD EPYC).", "Together these used 1.9 vCPU-hours."]}}